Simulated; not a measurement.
{"formula": "TiNiPt2", "space_group": "P4/mmm", "property": "relaxed structure and formation energy", "method": {"name": "r²SCAN", "program": "dft", "known_error": "On alloys and other crystals with few anions or none in our tests, it missed measured formation enthalpies by 0.05 eV per atom and volumes by 1.5% on average. Its competing phases and elements may have used one too. Put on one zero, their energies agreed within 0.13 meV per atom in nine of ten, but about one magnetic run in fifty ended in another state."}, "notes": ["A learned potential took the relaxation's first steps, and DFT finished it. No distortion of lower symmetry was looked for, except any that an order of spins or orbitals brings, so the crystal may be unstable against one.", "The values with spin–orbit coupling rest on a further run, with no atom moved. All the others leave it out.", "The hull is built from a list of measured and predicted phases of these elements, in the same method. Most of those were relaxed by a learned potential and then loosely by DFT, which in a few left the potential's cell as it was.", "In our tests the cohesive energies of 22 transition metals missed by 0.4 eV per atom on average, and a compound carries its elements' errors in proportion.", "The states at the Fermi level are averaged over about 0.1 eV.", "The formation energy is relative to ω-Ti (lower in r²SCAN than its usual form), ferromagnetic fcc Ni and fcc Pt.", "Our list of phases has no other structure of this formula, so none was compared."], "values": {"formation_energy_eV_per_atom": -0.821, "energy_above_hull_meV_per_atom": 0, "cohesive_energy_eV_per_atom": 6.0, "band_gap_eV": 0.0, "states_at_fermi_level_per_eV_per_atom": 0.15, "unenhanced_sommerfeld_coefficient_mJ_per_K2_per_mol_of_atoms": 0.35, "density_g_per_cm3": 14.83, "volume_Å3_per_atom": 13.91, "magnetic_order": "none", "formation_energy_with_spin_orbit_eV_per_atom": -0.811, "band_gap_with_spin_orbit_eV": 0.0, "states_at_fermi_level_with_spin_orbit_per_eV_per_atom": 0.14, "dimensions_of_bonding": 3, "is_polar": false, "nearest_neighbours_Å": {"Ni–Pt": 2.68, "Ti–Pt": 2.68}, "neighbours": {"Ti": "8 Pt at 2.68 Å and 4 Ni at 2.73 Å [cuboctahedron]", "Ni": "8 Pt at 2.68 Å and 4 Ti at 2.73 Å [cuboctahedron]", "Pt": "4 Ti at 2.68 Å, 4 Ni at 2.68 Å and 4 Pt at 2.73 Å [cuboctahedron]"}, "shortest_distances_of_other_pairs_Å": {"Ti–Ti": 3.73, "Ni–Ni": 3.73}, "lowest_mixture_of_other_formulas": [{"formula": "Ti2Ni3Pt3", "space_group": "Pmmm", "share_of_atoms": 0.5, "formation_energy_eV_per_atom": -0.738, "structure_is_from": "Alexandria"}, {"formula": "Ti2NiPt5", "space_group": "Pbam", "share_of_atoms": 0.5, "formation_energy_eV_per_atom": -0.87, "structure_is_from": "Alexandria"}], "energy_above_that_mixture_meV_per_atom": -17}, "structure": {"cell": {"a": 3.864, "c": 3.726}, "sites": [["Ti", "1a", 0, 0, 0], ["Ni", "1c", 0.5, 0.5, 0], ["Pt", "2e", 0, 0.5, 0.5]], "relaxed_in": "r²SCAN", "before_relaxation": {"source": "a calculated one from the Alexandria database", "space_group": "P4/mmm", "cell": {"a": 3.895, "c": 3.761}, "sites": [["Ti", "1a", 0, 0, 0], ["Ni", "1c", 0.5, 0.5, 0], ["Pt", "2e", 0, 0.5, 0.5]]}}, "notes_on_the_results": {"notes": ["The relaxed crystal is itself among the listed phases, one from Alexandria.", "No lower state came from starting with parallel or opposed spins."]}, "run_times": {"relaxation_and_ground_state": ["The learned potential PET-OMat, first guess at the structure, which DFT may not use (4 atoms): 11 s on 4 vCPUs (AMD EPYC).", "r²SCAN single point, 13 runs: from 6 s (4 atoms, 150 k-points, spin-polarised) to 27 s (8 atoms, 384 k-points, spin-polarised, light settings) on 4 vCPUs (AMD EPYC), summing to 2.4 min.", "r²SCAN relaxation (4 atoms, 640 k-points, 5 steps): 12 s on 4 vCPUs (AMD EPYC).", "r²SCAN relaxation (4 atoms, 3,718 k-points, 5 steps): 17 s on 16 vCPUs (AMD EPYC).", "r²SCAN single point with band energies (4 atoms, 768 k-points, bands at 322 k-points): 8 s on 4 vCPUs (AMD EPYC).", "r²SCAN single point with density of states (4 atoms, 2,662 k-points): 15 s on 4 vCPUs (AMD EPYC).", "r²SCAN+SOC single point with density of states (4 atoms, 2,662 k-points): 35 s on 16 vCPUs (AMD EPYC).", "Together these used 27 vCPU-minutes."]}}